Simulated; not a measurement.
{"formula": "CsTl2Bi2Cl9", "space_group": "P-3m1", "property": "effective masses", "method": {"name": "r²SCAN+rVV10 without spin–orbit coupling or phonons, as the bare bands' conductivity masses, averaged over each edge's carriers at 300 K", "program": "The DFT code and BoltzTraP2 26.3.1", "known_error": "Without spin–orbit coupling, masses in compounds of Tl, Pb, Bi, Po or At can be far off, and in our tests on two lead chalcogenides were about four times the measured ones or more."}, "notes": ["A carrier's mass is the harmonic mean over directions.", "The distance to the next band is the least at one k-point, among the states within 0.1 eV of the edge.", "Spin–orbit coupling on its heavy atoms can change the masses markedly.", "Coordinates of k are in the reciprocal axes of the conventional cell.", "The remaining notes are on the crystal's structure and ground state.", "Without spin–orbit coupling, the gap in r²SCAN+rVV10 of a compound of Pb, Bi or Po can be far wider than the real one, as it is in PbTe and Bi₂Te₃.", "With spin–orbit coupling a gap in r²SCAN+rVV10 is usually too narrow, so it needn't be nearer the real one than the gap without."], "values": {"electron_mass_mₑ": 0.77, "electron_masses_by_direction_mₑ": {"in the ab plane": 0.95, "along c": 0.55}, "electron_density_of_states_mass_mₑ": 2.6, "effective_density_of_conduction_states_at_300_K_per_cm3": 1e+20, "conduction_bottom_at": "near k = (0, 0.17, 0.42)", "distance_to_the_next_conduction_band_eV": 0.0, "hole_mass_mₑ": 1.0, "hole_masses_by_direction_mₑ": {"in the ab plane": 2.3, "along c": 0.48}, "hole_density_of_states_mass_mₑ": 1.5, "effective_density_of_valence_states_at_300_K_per_cm3": 4.7e+19, "valence_top_at": "Γ", "distance_to_the_next_valence_band_eV": 1.08}, "structure": {"cell": {"a": 7.408, "c": 9.318}, "sites": [["Cs", "1a", 0, 0, 0], ["Tl", "2d", "1/3", "2/3", 0.3797], ["Bi", "2d", "1/3", "2/3", 0.8083], ["Cl", "3e", 0.5, 0, 0], ["Cl", "6i", 0.1664, 0.8336, 0.6514]], "relaxed_in": "r²SCAN+rVV10", "starting_structure": "a calculated one, made by putting other elements into a structure from the Materials Project or the Crystallography Open Database and relaxing it with the learned potential PET-OMat"}, "ground_state": {"method": "r²SCAN+rVV10", "program": "dft", "energy_above_hull_meV_per_atom": 44, "magnetic_order": "none"}, "notes_on_the_results": {"notes": ["The remaining notes are on the crystal's structure and ground state.", "The crystal's relaxation began in space group P321 with 14 atoms in the primitive cell, and ended within 0.03 Å of the higher symmetry of space group P-3m1."]}, "run_times": {"this_property": ["r²SCAN+rVV10 single point with band energies, 6 runs (14 atoms, 18 k-points): from 5 s (bands at 24 k-points) to 51 s (bands at 320 k-points) on 16 vCPUs, summing to 2.8 min.", "r²SCAN+rVV10 single point with band energies (14 atoms, 18 k-points, bands at 1 k-point): 10 s on 4 vCPUs (Intel Xeon).", "BoltzTraP2, band interpolation and Boltzmann transport (14 atoms, 4 bands, 488 irreducible k-points): 8 s on 4 vCPUs (AMD EPYC).", "Together these used 46 vCPU-minutes."]}}